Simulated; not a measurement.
{"formula": "CoPt5Zn4", "space_group": "P4/mmm", "property": "relaxed structure and formation energy", "method": {"name": "r²SCAN", "program": "our DFT code", "known_error": "On magnetic metals in our tests, it missed measured formation enthalpies by 0.08 eV per atom and volumes by 2% on average. Its competing phases and elements may have used any of our builds. Put on one zero, their energies agreed within 0.13 meV per atom in nine of ten, but about one magnetic run in fifty ended in another state."}, "notes": ["A learned potential took the relaxation's first steps, and DFT finished it. No distortion of lower symmetry was looked for, except any that an order of spins or orbitals brings, so the crystal may be unstable against one.", "The values with spin–orbit coupling rest on a further run, with no atom moved and the spins started along c. All the others leave it out. In our tests on six compounds, our DFT code and VASP differed by 0.01 eV per atom on average in the coupling's effect on the formation energy.", "The hull is built from a list of measured and predicted phases of these elements, in the same method. Most of those were relaxed by a learned potential and then loosely by DFT, which in a few left the potential's cell as it was.", "In our tests the cohesive energies of 22 transition metals missed by 0.4 eV per atom on average, and a compound carries its elements' errors in proportion.", "The states at the Fermi level are averaged over about 0.1 eV.", "A label such as Pt1 counts that element's sites, in the structure's order.", "The formation energy is relative to ferromagnetic fcc Co (lower in r²SCAN than its usual form), fcc Pt and hcp Zn.", "Our list of phases has no other structure of this formula, so none was compared.", "r²SCAN puts the magnetic metals Cr, Fe and Co too low in energy beside many of their compounds, so one that has been made can seem unstable, most of all where that element is among its competing phases. In our tests, the formation energies of CoSb, Co₂P, Zr₂Co, HfCo₂, FeGe, FeSi and Cr₃Si lay about 0.1 to 0.2 eV per atom above measured ones, but those of Pt's alloys with Cr or Fe (CrPt₃, FePt, FePt₃ and Fe₃Pt) lay about as far below.", "r²SCAN can give a metal moments that are too large, or that the real one lacks, and can choose the wrong order."], "caution": "Some of these results are doubtful; see the notes after them.", "structure": {"cell": {"a": 2.816, "c": 17.664}, "sites": [["Co", "1a", 0, 0, 0], ["Pt", "1d", 0.5, 0.5, 0.5], ["Pt", "2h", 0.5, 0.5, 0.0982], ["Pt", "2h", 0.5, 0.5, 0.2995], ["Zn", "2g", 0, 0, 0.1989], ["Zn", "2g", 0, 0, 0.3997]], "relaxed_in": "r²SCAN", "before_relaxation": {"source": "a calculated one from the Alexandria database", "space_group": "P4/mmm", "cell": {"a": 2.839, "c": 17.895}, "sites": [["Co", "1a", 0, 0, 0], ["Pt", "1d", 0.5, 0.5, 0.5], ["Pt", "2h", 0.5, 0.5, 0.0966], ["Pt", "2h", 0.5, 0.5, 0.299], ["Zn", "2g", 0, 0, 0.1981], ["Zn", "2g", 0, 0, 0.3994]]}}, "values": {"formation_energy_eV_per_atom": -0.522, "energy_above_hull_meV_per_atom": 11, "cohesive_energy_eV_per_atom": 4.42, "band_gap_eV": 0.0, "states_at_fermi_level_per_eV_per_atom": 0.31, "unenhanced_sommerfeld_coefficient_mJ_per_K2_per_mol_of_atoms": 0.72, "density_g_per_cm3": 15.37, "volume_Å3_per_atom": 14.0, "magnetic_order": "ferromagnetic", "kind_of_order_is_decided_in_this_method": false, "net_moment_μB_per_formula_unit": 2.51, "formation_energy_with_spin_orbit_eV_per_atom": -0.493, "band_gap_with_spin_orbit_eV": 0.0, "states_at_fermi_level_with_spin_orbit_per_eV_per_atom": 0.32, "dimensions_of_bonding": 3, "is_polar": false, "nearest_neighbours_Å": {"Co–Pt": 2.64, "Pt–Zn": 2.66}, "neighbours": {"Co": "8 Pt at 2.64 Å and 4 Co at 2.82 Å [cuboctahedron]", "Pt1": "8 Zn at 2.67 Å and 4 Pt at 2.82 Å [cuboctahedron]", "Pt2": "4 Co at 2.64 Å, 4 Zn at 2.67 Å and 4 Pt at 2.82 Å [cuboctahedron]", "Pt3": "8 Zn (4 at 2.66 and 4 at 2.67 Å) and 4 Pt at 2.82 Å [cuboctahedron]", "Zn1": "8 Pt at 2.67 Å and 4 Zn at 2.82 Å [cuboctahedron]", "Zn2": "8 Pt (4 at 2.66 and 4 at 2.67 Å) and 4 Zn at 2.82 Å [cuboctahedron]"}, "shortest_distances_of_other_pairs_Å": {"Co–Zn": 3.51}, "lowest_mixture_of_other_formulas": [{"formula": "PtZn", "space_group": "P4/mmm", "share_of_atoms": 0.8, "formation_energy_eV_per_atom": -0.632, "structure_is_from": "the Materials Project"}, {"formula": "CoPt2", "space_group": "I4/mmm", "share_of_atoms": 0.12, "formation_energy_eV_per_atom": -0.152, "structure_is_from": "Alexandria"}, {"formula": "Co3Pt", "space_group": "P6_3/mmc", "share_of_atoms": 0.08, "formation_energy_eV_per_atom": -0.117, "structure_is_from": "the Materials Project"}], "energy_above_that_mixture_meV_per_atom": 11}, "notes_on_the_results": {"notes": ["The magnetic order is undecided, since the lowest states are too close to rank with confidence."]}, "run_times": {"relaxation_and_ground_state": ["The learned potential PET-OMat, first guess at the structure, which DFT may not use (10 atoms): 9 s on 4 vCPUs (AMD EPYC).", "Our DFT code, r²SCAN single point, 6 runs (10 atoms, spin-polarised): from 19 s (64 k-points) to 57 s (324 k-points, light settings) on 4 vCPUs (AMD EPYC), summing to 3.6 min.", "Our DFT code, r²SCAN single point, 6 runs (spin-polarised): from 26 s (10 atoms, 676 k-points) to 93 s (40 atoms, 64 k-points, light settings) on 16 vCPUs (AMD EPYC), summing to 5.2 min.", "Our DFT code, r²SCAN single point (40 atoms, 100 k-points, spin-polarised, light settings): 7.8 min on 32 vCPUs (Intel Xeon).", "Our DFT code, r²SCAN relaxation (10 atoms, 324 k-points, spin-polarised, 5 steps): 58 s on 16 vCPUs (AMD EPYC).", "Our DFT code, r²SCAN single point, 3 runs (light settings): from 6 s (10 atoms, 242 k-points) to 37 s (20 atoms, 128 k-points, spin-polarised) on 4 vCPUs (AMD EPYC), summing to 77 s.", "Our DFT code, r²SCAN single point (20 atoms, 128 k-points, spin-polarised, light settings): 24 s on 16 vCPUs (AMD EPYC).", "Our DFT code, r²SCAN single point, with its SCF unconverged (40 atoms, 100 k-points, spin-polarised, light settings): 6.2 min on 16 vCPUs (AMD EPYC).", "Our DFT code, r²SCAN single point with band energies (10 atoms, 676 k-points, bands at 181 k-points, spin-polarised): 44 s on 16 vCPUs (AMD EPYC).", "Our DFT code, r²SCAN single point with density of states (10 atoms, 162 k-points, 1,296-point k-mesh for the density of states, spin-polarised): 26 s on 16 vCPUs (AMD EPYC).", "Our DFT code, r²SCAN+SOC single point with density of states (10 atoms, 162 k-points, 1,296-point k-mesh for the density of states): 3.1 min on 16 vCPUs (AMD EPYC).", "Together these used 9.0 vCPU-hours."]}}